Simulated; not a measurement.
{"fragment": "Zr(CH3C(CH2)CH3)CpCl2", "formula": "ZrC9H13Cl2", "abbreviations": {"Cp": "cyclopentadienyl, C5H5"}, "face": "D0₂₃-ZrAl₃(110)", "about": "Part of a network of reactions for the thermal atomic layer deposition of ZrAl3 on itself. The slab was cut from the crystal at rev-vdW-DF2's lattice (a = 4.007, c = 17.296 Å), and is 8.6 Å thick, with its lowest 57% of atoms held and Al outermost. In rev-vdW-DF2 it had the lowest surface energy of 26 endings of 5 low-index faces that aren't polar, each in its smallest cell, at chemical potentials midway between those of the film's equilibria with its two neighbouring solids. In rev-vdW-DF2's tests of this slab with Cl, CO and an adatom, a finer k-mesh than the energies' moved an energy of adsorption by up to 0.03 eV (1.9%), a wider cell (where the site was the same) by 0.01 eV (0.7%), and more held layers by 0.05 eV (3.6%), where the percentages are of those energies' mean size. The film is taken to be this form of the crystal, though it may grow in another, or be amorphous.", "method": "Plane-wave PAW DFT. rev-vdW-DF2 made the structures and vibrations, from starts that learned potentials proposed, and r²SCAN+rVV10, optB88-vdW and RPBE are single points on those structures. optB88-vdW is close kin to rev-vdW-DF2, so their agreement shows little, and RPBE has no dispersion, so it binds large fragments too weakly. A star marks what is adsorbed. Each fragment is alone in its cell on a clean face, where a film that grows is crowded and rough. Energies are electronic, with no zero-point energy unless they say so. The slab is Al110Zr30, with its lowest 80 atoms held, in a cell of 2.45 nm² by 27.5 Å, with a dipole correction. Its k-mesh is 2×2 shifted for structures and 2×2 shifted for energies, which are extrapolated from a Gaussian smearing of 0.2 eV. Each energy had a search for lower electronic states. rev-vdW-DF2's also tested for a magnet, and the other methods have spin only where it found one. Free molecules and solids were relaxed in rev-vdW-DF2 too, in cells and meshes of their own, and each method has one cutoff for them and the slab. Atoms count as bonded within 1.22 times the sum of their covalent radii plus 0.1 Å, and hollows of different stacking aren't told apart. Wavenumbers are with the slab held still, so by the reduced mass the stretch of a bond to one of its atoms is too low, by up to about half where that atom is much the lighter.", "search": "The learned potential PET-MAD relaxed 112 starts, which were made by docking it at random sites. It then tried 96 changes to the lowest. Another learned potential relaxed 144 more starts. DFT relaxed 5 of the proposed structures. Its state came from none of those searches' starts, but from a second search or a saddle's descent.", "known_errors": ["Against 9 binding energies of H, O and small molecules on Ru, Rh and Ir, derived from measurements, the mean absolute error was 0.33 eV (29% of the mean size) in rev-vdW-DF2, 0.49 (43%) in r²SCAN+rVV10, 0.33 (29%) in optB88-vdW and 0.29 (25%) in RPBE. In rev-vdW-DF2, all of them were too strong. RPBE's error is mostly that of NH₃ and two alkanes, which it binds too weakly or not at all. In rev-vdW-DF2, 7 differences between them of over 0.2 eV (0.61 on average) were 25% off, and 100% had the right sign. So rev-vdW-DF2 missed our pass mark (0.2 eV and 25%, with differences under 50% off and 85% right in sign). Trends between faces are barely tested. No measured case had a halogen, a precursor or a large ligand, or was on Mo or a compound.", "In all 26 whole reactions that were checked against tabulated enthalpies (of metal halides, carbonyls and RuO₄), all four methods put the way from the gaseous precursor to the film too far uphill, by a mean 1.6 to 1.9 eV a molecule (47% to 57% of the mean size). Their spread doesn't show this error, and how it's shared among the steps is unknown.", "A random 75 early fragments were searched again, about three times as hard and from another seed. In rev-vdW-DF2 that found a state over 0.1 eV lower (3% of a mean formation energy) in 6 of them, by at most 0.8 eV. The larger ones among them had had about 50 to 65 starts on PET-MAD, where later ones have 112."], "first_starts_that_became_something_else_on_PET-MAD": {"ZrCpCl2* + CH3C(CH2)CH3*": 23, "Zr(CH3C(CH2)CH3)CpCl* + Cl*": 5, "ZrCpCl* + CH3C(CH2)CH3* + Cl*": 2}, "formation_energy_eV": {"reaction": "Zr(solid) + 9 CH4(g) + 2 HCl(g) → Zr(CH3C(CH2)CH3)CpCl2* + 12.5 H2(g)", "rev-vdW-DF2": 3.36, "r²SCAN+rVV10": 4.06, "optB88-vdW": 3.13, "RPBE": 6.89, "range": "3.76 eV, 86% of their mean size (0.93 eV without RPBE)", "signs": "agree"}, "in_rev-vdW-DF2": {"bonded": "Zr to 5 Al; C to 1 Al (×2); H to 1 Zr; Cl to 1 Al (×2)", "bonds_to_the_slab_Å": {"Zr1–Al(s)": [3.01, 3.1, 3.11, 3.19, 3.26], "C2–Al(s)": [2.04], "H3–Zr(s)": [2.23], "C5–Al(s)": [2.03], "Cl24–Al(s)": [2.3], "Cl25–Al(s)": [2.34]}, "own_bonds_Å": {"Zr1–H4": 2.18, "C2–H4": 1.15, "C2–C5": 1.54, "C5–C6": 1.52, "C5–C10": 1.53, "Zr1–C14": 2.51, "Zr1–C16": 2.56, "C14–C16": 1.42, "Zr1–C18": 2.57, "C16–C18": 1.42, "Zr1–C20": 2.51, "C18–C20": 1.42, "Zr1–C22": 2.49, "C14–C22": 1.42, "C20–C22": 1.42, "Zr1–Cl24": 2.66, "Zr1–Cl25": 2.66}, "bader_charge_e": -1.94, "bader_charges_e": {"Zr1": 1.6, "C2": -0.75, "C5": -0.51, "C6": 0.01, "C10": 0.01, "C14": -0.14, "C16": -0.15, "C18": -0.18, "C20": -0.14, "C22": -0.13, "Cl24": -0.8, "Cl25": -0.79}, "work_function_eV": {"clean": 4.21, "with_it": 4.01}, "d_band_centre_of_the_bonded_atoms_when_clean_eV": 1.24, "largest_move_of_a_slab_atom_Å": 0.36, "poses_and_their_eV_above_it_on_the_structures_mesh": [["Zr to 5 Al; C to 1 Al (×2); H to 1 Zr; Cl to 1 Al (×2)", 0.0], ["Zr to 2 Al and 1 Zr; C to 1 Al; Cl to 1 Al (×2)", 0.04], ["Zr to 4 Al and 1 Zr; C to 1 Al; Cl to 1 Al (×2)", 0.11]], "structure_Å": "Zr1 0.00 0.00 1.69; C2 2.80 -0.44 1.11; H3 2.65 -1.51 0.75; H4 2.10 -0.49 2.01; C5 4.24 -0.43 1.68; C6 4.61 0.85 2.42; H7 4.06 0.94 3.38; H8 4.40 1.76 1.83; H9 5.68 0.86 2.67; C10 4.48 -1.64 2.59; H11 4.25 -2.59 2.08; H12 3.86 -1.58 3.50; H13 5.54 -1.68 2.91; C14 1.00 0.75 3.87; H15 1.76 0.12 4.33; C16 1.23 1.83 2.98; H17 2.19 2.20 2.64; C18 -0.03 2.39 2.64; H19 -0.18 3.31 2.08; C20 -1.04 1.64 3.29; H21 -2.11 1.80 3.21; C22 -0.40 0.63 4.06; H23 -0.90 -0.12 4.67; Cl24 -2.35 -1.08 2.33; Cl25 0.51 -2.51 2.40; Al(s) 0.03 -0.31 -1.30; Al(s) 0.21 -2.84 0.10; Al(s) -2.31 -1.29 0.04; Al(s) 2.34 1.00 -0.25; Al(s) -0.01 2.36 -0.32; Zr(s) 2.48 -1.76 -1.46; Al(s) 5.17 -0.60 -0.11"}, "doubts": ["Some of these results are doubtful; see the notes after them."], "notes_on_the_results": {"doubts": ["In DFT 2 of its 5 starts didn't stay whole, and the lowest of those became ZrCpCl2* + CH3C(CH2)CH3*, so this minimum may be a high and short-lived one, whose energy is no guide to how strongly the face binds it."]}, "run_times": ["a search for a fragment's poses with the learned potential PET-MAD (165 atoms): 2,417 s on 16 vCPUs (Intel Xeon).", "relaxations with a learned potential, and not DFT (165 atoms): 66 s on one shared H100.", "rev-vdW-DF2 relaxation of a slab, 6 runs (140 to 165 atoms): 65 to 2,400 s each on 16 vCPUs (AMD EPYC, Intel Xeon).", "rev-vdW-DF2 single point on a slab, with a search for lower electronic states, 4 runs (140 to 165 atoms): 54 to 401 s each on 16 vCPUs (AMD EPYC).", "r²SCAN+rVV10 single point on a slab, with a search for lower electronic states, 2 runs (140 to 165 atoms): 318 to 474 s each on 16 vCPUs (Intel Xeon).", "optB88-vdW single point on a slab, with a search for lower electronic states, 2 runs (140 to 165 atoms): 87 to 275 s each on 16 vCPUs (Intel Xeon).", "RPBE single point on a slab, with a search for lower electronic states, 2 runs (140 to 165 atoms): 33 to 143 s each on 16 vCPUs (AMD EPYC, Intel Xeon).", "rev-vdW-DF2 force constants of an adsorbate by finite differences in the DFT code, 5 runs (165 atoms): 940 to 1,688 s each on 16 vCPUs (AMD EPYC, Intel Xeon)."]}